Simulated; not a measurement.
{"material": "amorphous Sb₃₁Ge₂₂Se₄₇", "family": "selector and phase-change alloys", "design": {"base": "Se", "second": "Ge", "second_percent": 22, "third": "Sb", "third_percent": 31, "fourth": null, "fourth_percent": 0}, "nominal_atomic_percent": {"Ge": 22.0, "Sb": 31.0, "Se": 47.0}, "method": "One cell of this glass, which learned potentials quenched from the melt and DFT then relaxed. One cell's values scatter about the glass's. The melts were cooled under a load, which was chosen to bring six trial glasses near their measured densities. So fast a quench leaves more disorder than a real glass has, and the composition may really crystallise or unmix. VASP then calculated the cells in r²SCAN+rVV10 at one k-point, without spin. A cell counts as relaxed if no force is over 0.15 eV/Å. A learned potential proposes how the ions follow a strain or a field, and directions in which it slides are pinned. That can leave one cell's modulus a fifth too high. The moduli are Voigt's averages, an upper bound. Neighbours are counted within 0.4 Å of the sum of their covalent radii but not across four-membered rings, and their means are over the atoms. The mean bond length averages each kind of bond's median. The formation energy is from the elements' crystals and molecules, whose runs had their own cutoff and k-meshes, with no correction. The electrons' responses are plain r²SCAN's. The spectrum is of independent electrons on a finer mesh, with the empty bands raised by HSE06's shift. Tauc's line is fitted where α is 100,000 to 400,000 per cm. The index is at 1550 nm, from that spectrum alone. The index leaves out the defects' absorption, below the Tauc gap or under 0.25 eV in r²SCAN. A nearly gapless cell's index can be a fifth from the others'.", "check_against_measurements": {"summary": "Against measurements on chalcogenide films and glasses, this method's mean error, and its root-mean-square error in a change, were: density 3% low and 4% (32 cases, and 1 with no value); Young's modulus 14% low and 20% (32 cases); index 7% high and 11% (18 cases); dielectric constant κ 4% high and 24% (8 cases, and 2 with no value); Tauc gap 22% low and 29% (27 cases). Over amorphous materials of all sorts, they were 1% high and 2% for 50 bond lengths, and 1% high and 13% for 53 coordination numbers. Between like materials the Tauc gap did no better than predicting no change. There were too few cases to judge dielectric constant κ. No formation energy or thermal conductivity was compared.", "properties": {"density": {"bar": "met", "least_change_taken_as_resolved": "10%"}, "Young's modulus": {"bar": "missed, with an error in a change of 20%, against a bar of 13% and 44% for predicting no change", "least_change_taken_as_resolved": "22%"}, "refractive index": {"bar": "missed, with an error in a change of 11%, against a bar of 3.5% and 22% for predicting no change", "least_change_taken_as_resolved": "13%"}, "mean bond length": {"bar": "missed, with an error in a change of 2.7% among films, against a bar of 2% and 22% for predicting no change", "least_change_taken_as_resolved": "4%"}, "mean coordination number": {"bar": "missed, with an error in a change of 13% (15% among films), against a bar of 10% and 69% for predicting no change", "least_change_taken_as_resolved": "17%"}}, "failed": {"Tauc gap, between like materials": "an error in a change of 29%, against a bar of 9% and 24% for predicting no change"}}, "atoms_in_the_cell": {"Ge": 22, "Sb": 32, "Se": 48}, "density_g_per_cm3": 5.097, "youngs_modulus_gpa": 25.365, "mean_coordination": 2.745, "mean_bond_length_angstrom": 2.577, "formation_energy_ev_per_atom": -0.119, "static_dielectric_constant": 19.415, "refractive_index": 3.556, "tauc_gap_ev": 0.904, "bulk_modulus_gpa": 19.227, "shear_modulus_gpa": 9.907, "electronic_dielectric_constant": 11.612, "hse06_gap_between_levels_at_gamma_ev": 1.13, "failures": [], "structure_from_the_learned_potential": {"cubic_cell_side_angstrom": 14.409, "positions_angstrom": {"Ge": [[5.454, 1.691, 5.827], [2.791, 9.501, 3.862], [12.706, 2.396, 11.96], [13.081, 13.516, 5.064], [7.241, 14.187, 8.096], [7.039, 5.222, 8.007], [3.88, 4.677, 4.413], [7.868, 5.146, 13.533], [9.602, 5.188, 6.186], [7.883, 9.893, 11.135], [3.39, 3.516, 9.253], [4.804, 13.581, 0.352], [14.24, 13.336, 1.798], [5.035, 12.538, 4.18], [9.865, 9.015, 2.981], [6.367, 7.035, 9.672], [5.355, 3.347, 7.748], [0.341, 5.413, 12.186], [7.372, 10.322, 8.734], [3.217, 2.423, 11.495], [10.477, 2.787, 12.859], [12.521, 0.219, 0.396]], "Sb": [[9.54, 13.539, 2.849], [9.779, 13.18, 12.816], [14.137, 7.077, 3.478], [1.03, 4.632, 6.698], [12.384, 11.441, 8.912], [11.922, 11.897, 2.744], [11.874, 2.535, 4.221], [6.182, 13.206, 12.499], [7.343, 6.565, 2.314], [0.367, 4.775, 1.801], [3.89, 1.869, 2.168], [14.385, 9.102, 1.422], [0.054, 13.806, 8.335], [10.366, 1.457, 9.187], [11.791, 9.788, 4.697], [8.532, 11.896, 0.686], [4.674, 4.223, 0.5], [11.829, 8.71, 9.998], [14.306, 10.063, 7.227], [12.636, 3.837, 6.688], [10.367, 11.606, 6.388], [3.861, 10.175, 11.172], [14.4, 11.587, 11.087], [4.495, 9.245, 1.806], [4.176, 13.094, 10.378], [4.668, 6.436, 11.651], [10.77, 10.112, 0.737], [2.391, 8.461, 14.369], [7.941, 12.022, 4.703], [6.529, 4.14, 11.382], [6.083, 10.375, 13.015], [1.095, 7.669, 10.863]], "Se": [[3.915, 5.984, 2.41], [9.272, 4.505, 8.477], [3.058, 5.899, 9.618], [9.292, 9.531, 7.528], [5.312, 2.234, 12.712], [5.791, 3.238, 4.027], [4.178, 5.554, 6.525], [12.368, 0.487, 10.572], [7.325, 4.015, 1.232], [9.257, 13.481, 9.088], [8.44, 7.59, 10.728], [7.311, 7.373, 14.201], [3.945, 10.727, 5.511], [0.138, 0.449, 3.664], [7.676, 0.735, 5.978], [13.474, 9.236, 12.031], [1.59, 10.692, 9.172], [7.662, 9.601, 3.71], [9.872, 6.633, 2.769], [2.295, 10.791, 13.208], [0.696, 12.441, 6.144], [13.4, 4.206, 10.632], [7.571, 6.38, 5.967], [2.189, 0.274, 11.282], [1.848, 7.568, 4.911], [1.56, 2.519, 8.15], [12.676, 0.665, 7.001], [6.042, 1.335, 9.351], [1.782, 3.5, 4.449], [12.301, 4.037, 2.165], [5.557, 8.83, 8.321], [3.878, 11.871, 1.844], [11.69, 6.26, 6.096], [6.058, 12.124, 7.846], [8.855, 2.01, 11.334], [12.255, 12.624, 13.391], [10.227, 5.078, 13.38], [3.847, 0.004, 5.468], [0.88, 10.776, 3.187], [14.08, 1.701, 13.697], [13.601, 6.057, 14.157], [10.248, 1.255, 0.273], [9.45, 3.441, 4.58], [13.865, 7.32, 8.867], [2.81, 0.436, 0.196], [10.015, 10.664, 11.701], [2.117, 3.955, 13.038], [6.112, 0.524, 1.824]]}}, "structure_relaxed_by_dft": {"cubic_cell_side_angstrom": 14.462, "positions_angstrom": {"Ge": [[5.608, 1.763, 6.027], [2.874, 9.673, 3.771], [12.759, 2.393, 12.086], [13.084, 13.683, 5.093], [7.274, 14.221, 8.235], [7.154, 5.257, 8.132], [3.909, 4.567, 4.477], [7.961, 5.238, 13.617], [9.697, 5.155, 6.246], [7.913, 9.987, 11.153], [3.479, 3.637, 9.339], [4.832, 13.627, 0.19], [14.213, 13.282, 1.875], [4.935, 12.831, 4.12], [9.756, 9.103, 3.045], [6.412, 7.082, 9.741], [5.367, 3.551, 7.751], [0.378, 5.481, 12.247], [7.361, 10.361, 8.764], [3.301, 2.515, 11.531], [10.515, 2.764, 12.937], [12.542, 0.196, 0.468]], "Sb": [[9.389, 13.596, 2.842], [9.844, 13.269, 12.9], [14.418, 6.974, 3.572], [0.979, 4.727, 6.696], [12.276, 11.118, 8.801], [11.818, 12.022, 2.788], [12.009, 2.489, 4.348], [6.185, 13.293, 12.382], [7.298, 6.671, 2.299], [0.468, 4.637, 1.866], [3.934, 1.803, 2.143], [14.405, 8.898, 1.404], [0.859, 13.845, 7.978], [10.471, 1.341, 9.259], [11.643, 9.964, 4.764], [8.495, 11.919, 0.653], [4.646, 4.253, 0.588], [11.851, 8.56, 10.107], [14.158, 9.787, 7.074], [12.73, 3.785, 6.844], [10.179, 11.784, 6.414], [3.683, 10.326, 11.143], [0.148, 12.07, 10.202], [4.466, 9.435, 1.608], [4.086, 13.251, 10.307], [4.74, 6.488, 11.734], [10.772, 10.175, 0.774], [2.362, 8.462, 14.309], [7.776, 12.098, 4.69], [6.632, 4.207, 11.488], [6.002, 10.468, 12.929], [0.925, 7.874, 10.958]], "Se": [[3.884, 5.937, 2.525], [9.373, 4.482, 8.544], [3.116, 5.972, 9.742], [9.222, 9.605, 7.469], [5.38, 2.311, 12.796], [5.822, 3.149, 4.06], [4.236, 5.566, 6.538], [12.453, 0.47, 10.691], [7.332, 4.13, 1.258], [9.263, 13.455, 9.286], [8.48, 7.677, 10.773], [7.483, 7.486, 14.236], [3.974, 10.926, 5.441], [0.337, 0.292, 3.689], [7.834, 0.798, 6.166], [13.392, 9.084, 12.131], [1.613, 10.336, 8.882], [7.53, 9.657, 3.746], [9.795, 6.699, 2.946], [2.042, 10.758, 13.136], [0.471, 12.127, 5.978], [13.354, 4.262, 10.791], [7.685, 6.379, 6.054], [2.185, 0.419, 11.255], [2.074, 7.737, 4.924], [1.501, 2.793, 8.349], [13.1, 0.563, 7.239], [6.032, 1.29, 9.443], [1.819, 3.372, 4.594], [12.424, 4.106, 2.38], [5.539, 8.845, 8.391], [3.694, 11.945, 1.525], [11.801, 6.193, 6.147], [6.049, 12.179, 7.911], [8.922, 2.005, 11.362], [12.305, 12.662, 13.49], [10.304, 5.073, 13.5], [4.048, 0.025, 5.922], [0.812, 10.722, 3.042], [14.103, 1.72, 13.863], [13.746, 5.974, 14.342], [10.24, 1.24, 0.3], [9.579, 3.412, 4.616], [13.861, 7.176, 8.944], [2.897, 0.528, 0.05], [10.049, 10.73, 11.763], [2.125, 3.946, 13.08], [6.177, 0.555, 1.642]]}}, "run_times": ["melt and quench on a learned NEP in LAMMPS, and an anneal on PET-MAD-S 1.6, 6 runs (98 to 102 atoms): 1,109 to 1,160 s each on 4 vCPUs (AMD EPYC).", "r²SCAN+rVV10 relaxation in VASP, 6 runs (98 to 102 atoms): 692 to 1,825 s each on 16 vCPUs (AMD EPYC).", "r²SCAN response to a field in VASP, 3 runs (98 to 102 atoms): 1,607 to 6,262 s each on 16 vCPUs (AMD EPYC).", "r²SCAN+rVV10 force constants in VASP, 2 runs (98 to 102 atoms): 465 to 671 s each on 16 vCPUs (AMD EPYC).", "r²SCAN+rVV10 elastic constants in VASP, 6 runs (98 to 102 atoms): 629 to 1,152 s each on 16 vCPUs (AMD EPYC, Intel Xeon).", "HSE06 levels in VASP, 4 runs (98 to 102 atoms): 165 to 233 s each on 16 vCPUs (AMD EPYC).", "r²SCAN optical spectrum in VASP, 4 runs (98 to 102 atoms): 310 to 736 s each on 16 vCPUs (AMD EPYC, Intel Xeon).", "r²SCAN response to a field in VASP, with no result: 7,593 s on 16 vCPUs (AMD EPYC)."]}